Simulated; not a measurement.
{"series": "N in place of O, in a stack of amorphous SiO₂ between TaN(001) electrodes with 4.0 more O per nm², by its depth", "what_changes": "its depth", "about": "These values are gathered from the members' own records, and the series may have further members that aren't given here. A pair of members is compared in the methods that have both. The methods disagree on it if two put it in opposite orders, each by more than any stated margin, and it's otherwise too close to tell if one is within that margin. Signs are counted likewise. A percentage is null where the mean size is within the margin. Agreement between methods doesn't show that they're right.", "quantities": [{"quantity": "the formation energy at the electrode's Fermi level, with atoms from their elements, in eV", "methods_and_checks": ["Plane-wave PAW DFT, with waves that fade out about a cutoff of 510 eV and end at 561, a shifted 2×2×1 k-mesh and 0.2 eV of Gaussian smearing, extrapolated to none. The meta-GGA r²SCAN relaxed all the atoms, and so did the screened hybrid HSE06 for a defect that was put over 3.5 Å into the oxide. The other values, with the meta-GGA LAK's and the GGA PBEsol's, are single points on r²SCAN's structures. Each functional's last run had a search for lower electronic states, and a free spin unless a note says otherwise. A hybrid gives the oxide the widest gap of these, and is the least suited to the metal. Against 10 measured barriers for electrons, in stacks with stoichiometric interfaces, HSE06 was 1.34 eV off on average (42% of their size), mostly too low. That failed our check, as it did no better between like cases than predicting no change. Against 8 measured barriers for electrons, in stacks with oxidised interfaces, HSE06 was 0.80 eV off on average (25% of their size), mostly too low. That failed our check, as it did no better between like cases than predicting no change. A defect's shift of the barrier had the measured sign in 9 of 9 cases in HSE06, as a median over sites, though 7 of those medians were under 0.1 eV. No formation energy or size of a shift was checked. The members also differ in their sites' own bonding. The cell is neutral, so any charge on the defect comes from the electrodes, whose Fermi level sets it. Every value is for this cell's 8.0 × 10¹³ defects per cm², with no correction to a lone defect. Inside the oxide that density favours smaller charges, lowers a positive defect's levels and raises a negative one's. No value has vibrations or temperature."], "members": [{"member": "2.3 Å from the electrode's outer plane at interface 1, where O275 had one Si and one Ta", "HSE06": 2.96, "LAK": 2.8, "r²SCAN": 2.79, "PBEsol": 2.75}, {"member": "9.5 Å from the electrode's outer plane at interface 1, in the amorphous SiO₂, where O224 had two Si", "HSE06": 5.25, "LAK": 4.86, "r²SCAN": 4.98}], "agreement": {"margin": 0.05, "all methods": {"on_each_member's_sign": {"agree": 2, "disagree": 0}, "on_each_pair's_order": {"agree": 1, "disagree": 0}}, "LAK against HSE06": {"on_each_member's_sign": {"agree": 2, "disagree": 0}, "on_each_pair's_order": {"agree": 1, "disagree": 0}, "mean_difference": -0.275, "mean_absolute_difference_as_percent_of_the_mean_size": 6.7, "mean_absolute_difference_in_changes_between_members_as_percent_of_their_mean_size": 10.0}, "r²SCAN against HSE06": {"on_each_member's_sign": {"agree": 2, "disagree": 0}, "on_each_pair's_order": {"agree": 1, "disagree": 0}, "mean_difference": -0.22, "mean_absolute_difference_as_percent_of_the_mean_size": 5.4, "mean_absolute_difference_in_changes_between_members_as_percent_of_their_mean_size": 4.4}}}]}